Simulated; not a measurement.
{"formula": "K5OBr2Cl", "space_group": "Immm", "property": "electric field gradients and quadrupole couplings", "method": {"name": "r²SCAN+rVV10", "program": "dft", "known_error": "In our tests on 74 crystals, 83 quadrupole couplings of various elements lay typically 10% from the measured ones, and within 25% four times in five, though small ones can be far off."}, "notes": ["The gradients are for atoms at rest. Vzz is the tensor's principal value of largest size. A coupling is the size of eQVzz/h, for the isotope's tabulated quadrupole moment Q (Stone, IAEA, INDC(NDS)-0833, 2021). A site's number counts its element's sites in the structure's order.", "The remaining notes are on the crystal's structure and ground state.", "The gap in r²SCAN+rVV10 is typically 20 to 30% too narrow, by our tests."], "structure": {"cell": {"a": 4.981, "b": 7.193, "c": 15.548}, "sites": [["K", "2a", 0, 0, 0], ["K", "8l", 0, 0.254, 0.3819], ["O", "2b", 0, 0.5, 0.5], ["Br", "4i", 0, 0, 0.2086], ["Cl", "2d", 0.5, 0, 0.5]], "relaxed_in": "r²SCAN+rVV10", "starting_structure": "a calculated one from the Alexandria database"}, "values": {"sites": {"K1": {"Vzz_1e21_V_per_m2": -10.2, "asymmetry": 0.27, "isotope": "39K", "quadrupole_coupling_size_MHz": 14.9, "highest_NQR_line_MHz": 7.56}, "K2": {"Vzz_1e21_V_per_m2": -4.7, "asymmetry": 0.21, "isotope": "39K", "quadrupole_coupling_size_MHz": 6.86, "highest_NQR_line_MHz": 3.45}, "O": {"Vzz_1e21_V_per_m2": -2.0, "asymmetry": 0.37, "isotope": "17O", "quadrupole_coupling_size_MHz": 1.24, "highest_NQR_line_MHz": 0.362}, "Br": {"Vzz_1e21_V_per_m2": 0.6, "asymmetry": 0.45, "isotope": "79Br", "quadrupole_coupling_size_MHz": 4.46, "highest_NQR_line_MHz": 2.3}, "Cl": {"Vzz_1e21_V_per_m2": 1.59, "asymmetry": 0.22, "Vzz_axis": "along a", "isotope": "35Cl", "quadrupole_coupling_size_MHz": 3.14, "highest_NQR_line_MHz": 1.58}}}, "ground_state": {"method": "r²SCAN+rVV10", "program": "dft", "energy_above_hull_meV_per_atom": 44, "magnetic_order": "none"}, "notes_on_the_results": {"notes": ["By Löwdin's projections, Cl's p orbital along the axis of Vzz holds 1.92 electrons, and the two across it 1.93 each on average. These counts move charge from anions to cations, so they compare only between sites with like neighbours, and to about 0.03 electron. In our tests an imbalance of under 0.2 electron followed the gradient poorly."]}, "run_times": {"this_property": ["r²SCAN+rVV10 single point with electric field gradients (9 atoms, 144 k-points): 22 s on 4 vCPUs (Intel Xeon).", "r²SCAN+rVV10 single point (9 atoms, 144 k-points): 29 s on 4 vCPUs (Intel Xeon).", "Together these used 3.4 vCPU-minutes."]}}